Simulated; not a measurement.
{"formula": "BaMn2(P2O7)2", "space_group": "P-1", "property": "band gap and magnetic moments under pressure", "method": {"name": "r²SCAN+U (U = 1.7 eV on Mn), from cells of slightly less and more volume with the shape and atoms relaxed, at 0 K", "program": "dft", "known_error": "In our tests of r²SCAN on nine mostly stiff crystals without moments, the gap's dE/d ln V was on average 1.0 eV from the measured one and its dE/dP 7 meV per GPa, though a soft crystal's error per GPa can be many times that, and those tests say nothing of a magnet's slopes."}, "notes": ["The remaining notes are on the crystal's structure and ground state.", "In our tests on oxides, the gap in r²SCAN with a U missed measured ones by 0.5 eV on average, and was about as often too wide as too narrow.", "r²SCAN+U can choose the wrong magnetic order, or give one to a crystal that really has none."], "caution": "Some of these results are doubtful; see the notes after them.", "structure": {"cell": {"a": 6.038, "b": 6.101, "c": 8.196, "alpha": 96.87, "beta": 100.2, "gamma": 105.08}, "sites": [["Ba", "1a", 0, 0, 0], ["Mn", "2i", 0.3798, 0.6918, 0.2324], ["P", "2i", 0.1764, 0.4697, 0.8028], ["P", "2i", 0.4797, 0.2448, 0.3356], ["O", "2i", 0.0726, 0.6872, 0.269], ["O", "2i", 0.2028, 0.647, 0.9546], ["O", "2i", 0.2558, 0.6036, 0.6566], ["O", "2i", 0.3164, 0.3664, 0.2372], ["O", "2i", 0.3288, 0.3059, 0.836], ["O", "2i", 0.4339, 0.0157, 0.2172], ["O", "2i", 0.4532, 0.2299, 0.5105]], "relaxed_in": "r²SCAN+U (U = 1.7 eV on Mn)", "starting_structure": "a guess, made by putting other elements into another crystal's structure, and relaxing or resizing it with learned potentials"}, "values": {"gap_slope_with_pressure_meV_per_GPa": 14.9, "gap_slope_with_log_volume_eV": -0.82, "least_direct_gap_slope_with_log_volume_eV": -0.9, "log_moment_slope_with_log_volume": 0.09, "hydrostatic_bulk_modulus_GPa": 55.2}, "ground_state": {"method": "r²SCAN+U", "program": "dft", "energy_above_hull_meV_per_atom": 0, "band_gap_eV": 1.52, "magnetic_order": "antiferromagnetic"}, "notes_on_the_results": {"notes": ["With 2% less and more volume (steps of 0.02 in ln V), and the shape and atoms relaxed, in the same magnetic order, the pressure changes by +1.14 and −1.07 GPa, which is a bulk modulus of 55.2 GPa. Each 1% of volume changes a by 0.21%, b by 0.18% and c by 0.57%, and the angles too.", "The r²SCAN+U gap changes by +16 meV when squeezed and by −17 meV when stretched, so dE/d ln V is −0.82 eV and dE/dP is 14.9 meV per GPa.", "The least direct gap changes by +16 meV when squeezed and by −20 meV when stretched, so its dE/d ln V is −0.90 eV and its dE/dP is 16.3 meV per GPa.", "The integral of the spin density's size, which is 0.40 μB per atom, changes by −0.18% when squeezed and by +0.19% when stretched, so d ln m/d ln V is 0.09.", "A slope of under 1 eV in the volume is within the method's error, so even its sign is unsure."]}, "run_times": {"this_property": ["r²SCAN+U relaxation in a fixed cell, 9 runs (21 atoms, 144 k-points, spin-polarised): from 99 s (4 steps) to 3.7 min (7 steps) on 16 vCPUs (AMD EPYC), summing to 24 min.", "r²SCAN+U single point with band energies, 3 runs (21 atoms, 144 k-points, bands at 95 k-points, spin-polarised): 65 to 68 s each on 16 vCPUs (AMD EPYC), summing to 3.3 min.", "Together these used 7.3 vCPU-hours."]}}